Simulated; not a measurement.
{"formula": "Ca2PtCu", "space_group": "P2_1/m", "property": "Bader charges", "method": {"name": "r²SCAN, with Bader's analysis of the density", "program": "our DFT code", "known_error": "In our tests on over 100 crystals, our DFT code's and VASP's mean charges of an element differed by 0.01 e in the median, and by about 0.3 e at most, in perchlorates, where our DFT code's match a calculation with all the electrons."}, "notes": ["A Bader charge is not an oxidation state: in a salt it's usually smaller, and in an alloy it also counts how the atoms share the space.", "Our own script averages the atoms' charges, and gives any maximum of the density on a bond between two like atoms of a non-metal or metalloid to those atoms.", "Electrons between the atoms, as in an electride, count as an atom's unless the density has a maximum there.", "The values leave out spin–orbit coupling."], "structure": {"cell": {"a": 5.711, "b": 4.251, "c": 8.15, "beta": 110.95}, "sites": [["Ca", "2e", 0.2112, 0.25, 0.4339], ["Ca", "2e", 0.2223, 0.25, 0.924], ["Pt", "2e", 0.6267, 0.25, 0.282], ["Cu", "2e", 0.6342, 0.25, 0.7824]], "relaxed_in": "r²SCAN", "starting_structure": "a calculated one from the Open Quantum Materials Database"}, "values": {"mean_charges_e": {"Ca": 1.35, "Pt": -1.87, "Cu": -0.84}, "mean_basin_volumes_Å3": {"Ca": 14.9, "Pt": 36.1, "Cu": 26.5}}, "ground_state": {"method": "r²SCAN", "program": "our DFT code", "energy_above_hull_meV_per_atom": 9, "magnetic_order": "none"}, "run_times": {"this_property": ["Our DFT code, r²SCAN single point with Bader charges (8 atoms, 490 k-points): 13 s on 16 vCPUs (AMD EPYC)."]}}